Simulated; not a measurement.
{"formula": "La6GeP2S3", "space_group": "C2/m", "property": "optical response and colour of a metal", "method": {"name": "r²SCAN+rVV10", "program": "dft", "known_error": "In our tests on 21 metals, its reflectance near 633 nm missed the measured one by 4 percentage points in the median, but by 19 to 28 in copper, TiN and AuAl₂, and in an earlier test by 38 in VN."}, "notes": ["The spectrum is that of independent particles, without local fields or spin–orbit coupling. The free electrons' damping isn't calculated, but taken as 0.1 eV. The transitions between bands are smeared by 0.1 eV, and their lifetimes, which would smooth peaks and dips, are left out.", "A reflectance is a flat surface's at normal incidence, and the colour is that of its mirror reflection in daylight. They and ε are means over polarisations. The film is free-standing and has that mean ε, and the sunlight is AM1.5G. The sphere is far smaller than the wavelength, and a value for a range is a mean over photon energy. The dip is the lowest clear local minimum from 390 to 750 nm, and its place is only rough.", "r²SCAN+rVV10 misplaces the f levels of La, so the transitions from or to them are unreliable.", "The lowest plasmon is taken as the first energy at which ε₁ rises through zero with an ε₂ under 2, or under 5 if that zero is sharp. The strongest peak of energy loss can lie far higher. Over 8 eV ε₁ often grazes zero, so the plasmon can be many eV wide, and another zero could have counted. Its energy hasn't been tested against measurement."], "structure": {"cell": {"a": 18.487, "b": 4.251, "c": 8.48, "beta": 103.08}, "sites": [["La", "4i", 0.1665, 0, 0.0868], ["La", "4i", 0.168, 0, 0.5798], ["La", "4i", 0.4989, 0, 0.7491], ["Ge", "2a", 0, 0, 0], ["P", "4i", 0.3321, 0, 0.6649], ["S", "2c", 0, 0, 0.5], ["S", "4i", 0.333, 0, 0.168]], "relaxed_in": "r²SCAN+rVV10", "starting_structure": "a calculated one from the Alexandria database"}, "values": {"unscreened_plasma_energy_of_free_electrons_eV": 3.61, "least_unscreened_plasma_energy_over_polarisations_eV": 3.54, "polarisation_of_plasmon_and_onset": "none, as they are those of the mean ε", "lowest_plasmon_eV": 11.69, "interband_onset_eV": null, "reflectance_percent": {"450 nm": 29, "550 nm": 23, "633 nm": 22, "650 nm": 22}, "permittivity_at_633_nm": {"ε1": 4.2, "ε2": 4.3}, "dip_in_reflectance": {"wavelength_nm": 610, "reflectance_percent": 21}, "interband_ε2": {"0.5 eV": 3.4, "0.75 eV": 2.2, "1 eV": 2.4, "1.25 eV": 4.8, "1.5 eV": 5.3, "2 eV": 4.0, "3 eV": 6.7, "5 eV": 7.0}, "colour_CIELAB": {"L*": 56, "a*": -1, "b*": -8, "C*": 8}, "sunlight_absorbed_by_an_opaque_piece_percent": 66, "daylight_through_a_10_nm_film_percent": 62, "width_of_hyperbolic_range_eV": 0.0, "absorption_of_a_small_sphere_in_water_um2_per_um3": {"400 to 700 nm": 12, "700 to 1350 nm": 15}, "mean_interband_ε2_from_800_to_2500_nm": 3.5}, "ground_state": {"method": "r²SCAN+rVV10", "program": "dft", "energy_above_hull_meV_per_atom": 11, "magnetic_order": "none"}, "notes_on_the_results": {"notes": ["The free electrons' plasma energy is 3.61 eV (3.7 along b, 3.6 at 36° from c and 3.5 at 22° from a). The mean ε₁ first rises through zero at 1.10 eV, but with an ε₂ of 4.2 that is too damped to count as a plasmon. With such a loss a zero counts only if its width is under a fifth of its energy, and this one's width is 0.37 eV. The lowest zero that is sharp, or has little loss, is the plasmon at 11.69 eV.", "Up to 8 eV, the mean ε₂ of the transitions between bands has 5 peaks, of which the lowest in energy and the most prominent are 5.3 at 1.4 eV, 6.7 at 3.0 eV, 8.2 at 4.3 eV and 8.1 at 7.2 eV. It is already over 1 at 0.3 eV, the lowest energy that is looked at, so no onset is given. A clear window, in which it stays under 1 just above the plasmon, is looked for only where the plasmon lies under 5 eV.", "Between 0.5 and 5 eV, a small sphere of it in water absorbs with its most prominent peak at 0.98 eV, where its cross-section for each volume is 29 μm² per μm³ and ε is −3.5 + 3.0i for the polarisation that absorbs most. By 5 eV that cross-section has risen further, to 42. The sphere's plasmon needs ε₁ near −3.5 and a small ε₂.", "From 7.10 eV to 7.34 eV, ε₁ is negative for one polarisation and positive for another, and that is the widest of several such stretches. But to count as hyperbolic it has to be larger in size than ε₂ in both, and no such range is 0.05 eV wide. Within that stretch it comes nearest at 7.23 eV, where ε is −0.91 + 7.8i along b and 0.98 + 8.2i at 35° from a."]}, "run_times": {"this_property": ["r²SCAN+rVV10 single point with independent-particle optics (12 atoms, 200 k-points, 100-point k-mesh for the optics, 216 bands, k·p interpolation between the k-points): 2.5 min on 16 vCPUs (AMD EPYC)."]}}